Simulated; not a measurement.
{"formula": "Pu2H2I3Br", "space_group": "P3m1", "property": "Bader charges", "method": {"name": "r²SCAN+rVV10, with Bader's analysis of the density", "program": "our DFT code", "known_error": "In our tests on over 100 crystals, our DFT code's and VASP's mean charges of an element differed by 0.01 e in the median, and by about 0.3 e at most, in perchlorates, where our DFT code's match a calculation with all the electrons."}, "notes": ["Sites are numbered by element in the order of the structure's list, and are given only where an element's atoms differ by 0.05 e or more.", "A Bader charge is not an oxidation state: in a salt it's usually smaller, and in an alloy it also counts how the atoms share the space.", "Our own script averages the atoms' charges, and gives any maximum of the density on a bond between two like atoms of a non-metal or metalloid to those atoms.", "The values leave out spin–orbit coupling.", "The remaining notes are on the crystal's structure and ground state.", "A partly filled 5f shell has several states in r²SCAN, and a calculation can end in one that is up to 0.1 eV per atom above the lowest, with another gap and another ranking of the magnetic orders.", "r²SCAN puts the filled 5f levels of plutonium too high and the empty ones too low, so the real gap may be much wider than r²SCAN's, as it was by 1.5 to 2 eV in our tests of three dioxides.", "With spin–orbit coupling a gap in r²SCAN+rVV10 is usually too narrow, so it needn't be nearer the real one than the gap without.", "r²SCAN+rVV10 can choose the wrong magnetic order, or give one to a crystal that really has none."], "caution": "The crystal's structure or ground state is in some doubt; see the notes after the results.", "structure": {"cell": {"a": 4.038, "c": 15.087}, "sites": [["Pu", "1a", 0, 0, 0], ["Pu", "1a", 0, 0, 0.4845], ["H", "1b", "1/3", "2/3", 0.487], ["H", "1c", "2/3", "1/3", 0.9999], ["I", "1b", "1/3", "2/3", 0.1431], ["I", "1b", "1/3", "2/3", 0.8568], ["I", "1c", "2/3", "1/3", 0.6283], ["Br", "1c", "2/3", "1/3", 0.3593]], "relaxed_in": "r²SCAN+rVV10", "starting_structure": "a calculated one from the Open Quantum Materials Database"}, "values": {"mean_charges_e": {"Pu": 1.74, "H": -0.58, "I": -0.56, "Br": -0.65}, "charges_of_unlike_sites_e": {"Pu1": 1.7, "Pu2": 1.78}, "mean_basin_volumes_Å3": {"Pu": 20.1, "H": 7.7, "I": 40.9, "Br": 34.5}}, "ground_state": {"method": "r²SCAN+rVV10", "program": "our DFT code", "energy_above_hull_meV_per_atom": 2, "magnetic_order": "antiferromagnetic"}, "notes_on_the_results": {"notes": ["The remaining notes are on the crystal's structure and ground state.", "The ground state's moments on plutonium are the spins alone, without the orbital moments that spin–orbit coupling brings. The real moments on plutonium, and their order, may be quite different, or they may vanish.", "In its magnetic order, a distortion shifts atoms by up to 0.02 Å, which is averaged out in the structure that is given."]}, "run_times": {"this_property": ["Our DFT code, r²SCAN+rVV10 single point with Bader charges (16 atoms, 144 k-points, spin-polarised): 5.8 min on 16 vCPUs (Intel Xeon)."]}}